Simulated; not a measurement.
{"formula": "Cu6SnGe", "space_group": "P-6m2", "property": "plasma frequency and Fermi velocity", "method": {"name": "r²SCAN", "program": "The DFT code and BoltzTraP2 26.3.1", "known_error": "In our tests on 28 metals, its plasma frequencies missed the measured ones by 13% in the median and were mostly too high, most of all in the magnets Fe and FeSn, at 1.7 and 2.6 times the measured."}, "notes": ["BoltzTraP2 interpolated the bands from 396 irreducible k-points. The sums over the Fermi surface are at 300 K, without spin–orbit coupling. The plasma frequency is Drude's, unscreened. All electrons are taken to have one mean free path λ, which isn't calculated. Correlations that make electrons heavier are left out.", "The remaining notes are on the crystal's structure and ground state.", "r²SCAN puts grey tin, the reference for Sn, about 0.1 eV per atom too far below white tin, the metal (against the real difference in Mehl et al., arXiv:2010.07168). So a metal's formation energy can be about 0.1 eV too high for each Sn atom, as our fit to measured intermetallics also finds, with a wide scatter. That changes its energy above the hull only where elemental Sn is a competing phase."], "values": {"plasma_frequency_eV": 6.88, "rms_fermi_velocity_1e5_m_per_s": 9.7, "resistivity_times_mean_free_path_1e-16_ohm_m2": 10.3, "lowest_plasma_frequency_eV": 6.69, "highest_plasma_frequency_eV": 7.26, "resistivity_times_mean_free_path_along_best_axis_1e-16_ohm_m2": 9.34, "resistivity_times_mean_free_path_along_worst_axis_1e-16_ohm_m2": 10.9}, "structure": {"cell": {"a": 5.383, "c": 4.224}, "sites": [["Cu", "3j", 0.5025, 0.4975, 0], ["Cu", "3k", 0.8235, 0.1765, 0.5], ["Sn", "1a", 0, 0, 0], ["Ge", "1d", "1/3", "2/3", 0.5]], "relaxed_in": "r²SCAN", "starting_structure": "a calculated one from the Alexandria database"}, "ground_state": {"method": "r²SCAN", "program": "dft", "energy_above_hull_meV_per_atom": 43, "magnetic_order": "none"}, "notes_on_the_results": {"notes": ["The plasma frequency is 6.69 eV in the ab plane and 7.26 along c, with a root mean square of 6.88. On their own k-mesh, these sums have 0.26 states per eV and atom at the Fermi level.", "The resistivity times λ is 10.9 × 10⁻¹⁶ Ω m² in the ab plane and 9.34 along c, with a harmonic mean of 10.3.", "The remaining notes are on the crystal's structure and ground state.", "Another structure of this formula, one from the Materials Project in space group Pmm2, lies 7 meV per atom below the crystal."]}, "run_times": {"this_property": ["r²SCAN single point with band energies, 2 runs (8 atoms, 576 k-points): 32 s (bands at 72 k-points) and 52 s (bands at 171 k-points) on 4 vCPUs (Intel Xeon).", "r²SCAN single point with band energies, 3 runs (8 atoms, 576 k-points): from 10 s (bands at 320 k-points) to 14 s (bands at 396 k-points) on 16 vCPUs (AMD EPYC), summing to 35 s.", "BoltzTraP2, band interpolation and Boltzmann transport, 3 runs (8 atoms, 5 bands): from 12 s (72 irreducible k-points) to 13 s (171 irreducible k-points) on 4 vCPUs (Intel Xeon), summing to 37 s.", "Together these used 17 vCPU-minutes."]}}